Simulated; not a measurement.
{"formula": "C4H3KN2O4", "space_group": "C2/c", "property": "surface energy and band edges", "of": {"face": "(0 0 1)", "termination": "H, with CO at 1.04 Å beneath it as cut"}, "method": {"name": "r²SCAN+rVV10 on a slab, with HSE06 for the band edges that are marked so", "program": "dft", "known_error": "In our tests on ten faces, ionisation energies were on average 0.4 eV off in HSE06 and 0.8 in r²SCAN, and up to 1.1 and 1.7 too low (MgO), and seven faces' affinities 0.3 and 0.4 eV off on average, and up to 0.9 and 1.2; the surface energy is untested."}, "notes": ["The cut isn't flat, but goes round some atoms.", "The cut breaks 3.5 K–O (2.74 Å) bonds per nm², for the two new faces together.", "The slab is bare and stoichiometric. A learned potential (PET-OMat) chose its cut and starting positions, from which r²SCAN+rVV10 relaxed it, with its middle held. A reconstruction may have been missed.", "The remaining notes are on the crystal's structure and ground state.", "The gap in r²SCAN+rVV10 is typically 20 to 30% too narrow, by our tests."], "structure": {"cell": {"a": 8.48, "b": 13.359, "c": 11.119, "beta": 99.58}, "sites": [["K", "8f", 0.1378, 0.0931, 0.4389], ["C", "8f", 0.1326, 0.2795, 0.8717], ["C", "8f", 0.1698, 0.1747, 0.8637], ["C", "8f", 0.1891, 0.3494, 0.1964], ["C", "8f", 0.2175, 0.3648, 0.8424], ["O", "8f", 0.0912, 0.1084, 0.904], ["O", "8f", 0.1101, 0.2686, 0.5484], ["O", "8f", 0.1299, 0.4469, 0.872], ["O", "8f", 0.1593, 0.1211, 0.1985], ["N", "8f", 0.0008, 0.3174, 0.9154], ["N", "8f", -0.0062, 0.4146, 0.9156], ["H", "8f", 0.0843, 0.3057, 0.1567], ["H", "8f", 0.163, 0.4291, 0.1887], ["H", "8f", 0.2162, 0.3275, 0.2924]], "relaxed_in": "r²SCAN+rVV10", "starting_structure": "a measured one from the Crystallography Open Database", "slab": {"atoms": 112, "thickness_A": 21.9, "surface_cell": {"a": 7.91, "b": 7.91, "gamma": 115.2}}}, "values": {"surface_energy_J_per_m2": 0.16, "ionisation_energy_eV": 6.13, "electron_affinity_eV": 2.9, "ionisation_energy_hse06_eV": 6.58, "electron_affinity_hse06_eV": 2.5, "gap_at_face_eV": 3.22, "tensile_surface_stress_averaged_over_directions_N_per_m": 0.1, "outer_atoms_move_out_from_slab_middle_A": {"H": 0.0}}, "ground_state": {"method": "r²SCAN+rVV10", "program": "dft", "energy_above_hull_meV_per_atom": 446, "magnetic_order": "none"}, "notes_on_the_results": {"notes": ["Another cut of this face gives 0.24 J/m²."]}, "run_times": {"this_property": ["The learned potential PET-OMat, first guess at the structure, which DFT may not use (56 atoms): 38 s on 4 vCPUs (AMD EPYC).", "The learned potential PET-OMat, screening and relaxations of candidate slabs, 4 runs: from 6.0 min (at most 128 atoms, 1 face) to 15 min (at most 200 atoms, 6 faces) on 16 vCPUs, summing to 44 min.", "r²SCAN+rVV10 single point, 20 runs: from 14 s (56 atoms, 3×3×3 k-mesh) to 58 min (280 atoms, 4 k-points, cell with vacuum) on 16 vCPUs, summing to 2.2 h.", "r²SCAN+rVV10 single point (280 atoms, 25 k-points, cell with vacuum): 68 min on 32 vCPUs (AMD EPYC).", "r²SCAN+rVV10 relaxation in a fixed cell, unconverged (168 atoms, 4 k-points, cell with vacuum, 50 steps): 2.1 h on 16 vCPUs (AMD EPYC).", "r²SCAN+rVV10 relaxation in a fixed cell, 10 runs (cell with vacuum): from 5.0 min (56 atoms, 9 k-points, 18 steps) to 1.8 h (280 atoms, 4 k-points, 9 steps) on 16 vCPUs, summing to 3.7 h.", "r²SCAN+rVV10 single point with band energies (280 atoms, 4 k-points, bands at 12 k-points, cell with vacuum): 30 min on 32 vCPUs (AMD EPYC).", "r²SCAN+rVV10 single point with band energies, 6 runs: from 15 s (56 atoms, 12 k-points, bands at 1 k-point) to 8.5 min (168 atoms, 6 k-points, bands at 17 k-points, cell with vacuum) on 16 vCPUs, summing to 21 min.", "HSE06 single point with band energies (56 atoms, 12 k-points, bands at 2 k-points): 5.5 min on 16 vCPUs (AMD EPYC).", "HSE06 single point (168 atoms, 2 k-points, cell with vacuum): 17 min on 32 vCPUs (AMD EPYC).", "HSE06 single point, 4 runs (4 k-points, cell with vacuum): from 4.3 min (56 atoms) to 40 min (112 atoms) on 16 vCPUs (AMD EPYC), summing to 84 min.", "Together these used 232 vCPU-hours.", "These runs were for 5 cuts of its faces together."]}}